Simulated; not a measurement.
{"formula": "BaGa2TeO6", "space_group": "C2/c", "property": "band gap", "method": {"name": "HSE06, without phonons or spin–orbit coupling, but for the values that name the coupling", "program": "dft", "known_error": "In our tests on crystals other than halides to which it gave 4 to 6 eV, HSE06 missed 14 measured band gaps by 0.4 eV on average, nearly always too narrow, and 28 edges of absorption by as much, either way."}, "notes": ["HSE06's band edges were sought on its k-mesh, at points where the ground state's bands lie at or near their edges, and where its own levels pointed to a narrower gap. So a place that symmetry doesn't fix is usually taken from those bands, and is only rough.", "The change that spin–orbit coupling makes to the gap is from HSE06 made self-consistent with it.", "Coordinates of k are in the reciprocal axes of the conventional cell."], "structure": {"cell": {"a": 10.801, "b": 10.043, "c": 6.039, "beta": 107.36}, "sites": [["Ba", "4e", 0, 0.1554, 0.25], ["Ga", "8f", 0.2222, 0.0924, 0.816], ["Te", "4e", 0, 0.6346, 0.25], ["O", "8f", 0.1098, 0.3542, 0.0951], ["O", "8f", 0.1155, 0.2403, 0.6821], ["O", "8f", 0.1705, 0.0149, 0.0518]], "relaxed_in": "r²SCAN", "starting_structure": "a calculated one from the Alexandria database"}, "values": {"band_gap_eV": 4.44, "gap_type": "indirect", "valence_top_at": "near k = (0, 0.67, 0)", "conduction_bottom_at": "near k = (0.55, 0, −0.06)", "least_direct_gap_eV": 4.47, "least_direct_gap_at": "near k = (0, 0.69, 0)", "band_gap_with_spin_orbit_eV": 4.41, "gap_type_with_spin_orbit": "indirect, but nearly direct", "least_direct_gap_with_spin_orbit_eV": 4.44}, "ground_state": {"method": "r²SCAN", "program": "dft", "energy_above_hull_meV_per_atom": 74, "band_gap_eV": 3.52, "band_gap_with_spin_orbit_eV": 3.5, "magnetic_order": "none"}, "run_times": {"this_property": ["HSE06 single point with band energies, 2 runs (20 atoms): 23 s (18 k-points, bands at 6 k-points) and 24 s (12 k-points, bands at 3 k-points) on 16 vCPUs.", "HSE06+SOC single point with band energies (20 atoms, 12 k-points, bands at 3 k-points): 75 s on 32 vCPUs (AMD EPYC).", "Together these used 53 vCPU-minutes."]}}